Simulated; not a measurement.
{"material": "amorphous SiO₂/largely crystalline HfO₂ with an oxide layer of 75% Ti and 25% Ho", "family": "dipole layers between amorphous silica and largely crystalline hafnia", "design": {"dopant": "Ho", "codopant": "Ti", "share": 75}, "added_cations_1e14_per_cm2": {"Ho": 1.81, "Ti": 5.44}, "method": "Learned potentials made this structure. NEP89 quenched the two films, and PET-MAD relaxed them, and then, with every mass set to 25 u, melted the middle of the stack at 5000 K, held it at 3200 K for 4.5 ps, cooled it to 1400 K in 9 ps and then to 100 K, and relaxed it. r²SCAN in our DFT code at 500 eV (PAW, Γ point, dipole correction) then relaxed it for up to 12 steps, towards 0.12 eV/Å. Atoms tagged 0 stayed where the potentials put them, and those tagged 2 moved as one body. The undoped stacks' and crystalline oxides' values were calculated beforehand in our DFT code, with the same PAW files. A threshold shift is the vacuum step of a blank, which is the same stack with a layer of HfO₂, less this stack's. The learned potential is poor for open 4f shells, so it melted Y in place of Ho, and only the DFT relaxation tells the two apart. There Ho is trivalent, with its 4f electrons held in the core, so their levels are left out of the gap.", "check_against_measurements": "This method missed its check: for six elements, differences between mean shifts were 0.32 V off, where 0.25 was allowed and predicting no change gives 0.44. That supports a large change's direction, and not its size. The other quantities are unchecked. No measured shift was compared for Ho. Measured with Ti alone, in other stacks: about +0.25 V for 1 nm of its oxide (Maeng et al., Applied Physics Letters 96, 082905, 2010).", "limits": "There is no silicon channel, gate metal or fixed charge, and the layer was put at the interface by hand. The potentials have no explicit long-range electrostatics. PET-MAD's energies favour large dipoles more than r²SCAN's do, so it probably exaggerates differences between layers. The slab's free faces can set its gap. The melt's height is fixed by an assumed volume for each oxide, which the added thickness mostly repeats.", "note": "This is one small glass. Its step scatters from glass to glass by 0.6 to 1.2 V, depending on the layer, so only the mean of many is a prediction. A state's shares are as our DFT code divides it among the atoms, and another division would give other shares.", "caution": "Some of these results are doubtful; see the notes after them.", "zero_of_the_shifts": "The blank only adds HfO₂ to HfO₂, which should shift nothing, yet its vacuum step lies 0.26 ± 0.05 V from that of the stack with no layer, for an unknown cause. So the zero of these shifts is unsure by about that much, and those from the blank were mostly more negative than the measured ones. This layer's mean shift is negative from the blank and positive from the stack with no layer, so the calculation doesn't show which way it moves a threshold.", "threshold_shift_of_all_cells_V": {"mean": -0.212, "standard_error": 0.063, "cells": 127, "mean_from_the_stack_with_no_layer": 0.057}, "r2SCAN": {"vacuum_step_hafnia_less_silica_eV": 0.272, "slab_gap_eV": 2.227, "highest_filled_state_shares": {"O": 0.96, "Si": 0.0, "Hf": 0.04, "Ti": 0.0, "Ho": 0.0}, "lowest_empty_state_shares": {"O": 0.22, "Si": 0.01, "Hf": 0.01, "Ti": 0.76, "Ho": 0.0}, "threshold_shift_V": -1.88, "largest_force_left_eV_per_angstrom": 0.091, "dopants": {"Ho": {"effective_coordination_number": 4.22, "oxygen_bond_angstrom": 2.188, "share_of_its_oxygens_on_Si": 0.5, "share_of_its_oxygens_on_Hf": 0.5}, "Ti": {"effective_coordination_number": 4.08, "oxygen_bond_angstrom": 1.838, "share_of_its_oxygens_on_Si": 0.33, "share_of_its_oxygens_on_Hf": 0.52}}, "Si_O_Si_bridges": 41, "oxygens_on_one_Si": 14, "O_O_bonds": 0}, "structure_from_the_learned_potentials": {"cell_angstrom": [10.5, 10.5, 29.0], "elements": "O O O Si O Si O Si O O O Si Si O Si O Si O O Si O O O Si Si O O O Si Si O Si O Si O Si O Si O Si O O Si O Si O O O O Si O O O O O O O O O O Si O Si O Si O O O O O Si O Hf Hf O Hf O O O O O O Hf O Hf Hf O Hf O Hf O O O O O Hf Hf Hf O O Hf O Hf O O O O Hf Hf O O O Hf O O O Hf O O Hf O O O Hf O O O O O O Hf O Hf O O O Hf O O Hf O O Hf O O O O O O Ti O O O O Ho Ti O O Ti Ho Ti Ti O Ti O O O", "tags": "11101001101000111110100100000011100101010110010010110101001111001000111022211212212212111122111211121212112121212212112221222121211121221212122111111111111111111111111", "positions_angstrom": [[2.509, 5.733, 9.916], [3.174, 1.675, 11.94], [4.453, 0.612, 9.875], [3.048, 6.274, 8.508], [5.682, 5.553, 9.757], [3.704, 4.766, 6.042], [3.866, 1.414, 7.553], [3.054, 1.256, 10.393], [0.474, 8.752, 12.544], [5.513, 8.206, 5.428], [7.09, 4.028, 14.802], [8.765, 9.824, 6.36], [5.03, 0.634, 8.37], [2.208, 0.648, 5.604], [0.403, 8.264, 14.207], [6.312, 8.278, 12.92], [5.623, 7.05, 9.074], [8.565, 8.264, 11.547], [8.318, 1.606, 9.936], [8.962, 6.721, 6.552], [3.668, 7.083, 11.852], [8.94, 5.704, 7.831], [10.147, 10.12, 5.516], [2.824, 5.755, 11.502], [7.987, 1.631, 8.347], [7.657, 6.452, 5.581], [0.04, 3.918, 8.988], [5.44, 9.821, 7.478], [5.764, 9.775, 5.871], [8.961, 4.293, 8.628], [2.002, 8.311, 14.489], [7.066, 7.692, 11.587], [0.237, 1.278, 9.081], [3.611, 1.467, 5.952], [2.461, 5.691, 5.439], [3.3, 3.058, 12.83], [8.666, 0.412, 7.55], [8.12, 1.13, 11.447], [1.766, 6.825, 7.686], [0.826, 10.276, 9.15], [6.324, 6.992, 7.625], [8.071, 4.446, 9.962], [10.242, 0.333, 15.55], [6.371, 1.542, 8.42], [6.106, 6.777, 6.02], [9.431, 0.218, 11.815], [8.414, 3.063, 7.698], [5.112, 5.533, 5.616], [2.088, 10.402, 10.254], [1.471, 6.856, 6.077], [6.325, 8.035, 10.169], [10.411, 9.179, 9.924], [4.819, 0.511, 5.276], [8.874, 0.786, 16.235], [8.879, 8.308, 6.956], [6.231, 3.709, 11.753], [3.632, 4.993, 7.663], [3.628, 3.132, 5.63], [1.443, 5.793, 12.339], [0.402, 2.719, 11.353], [9.841, 9.203, 11.443], [7.178, 6.106, 11.808], [1.202, 9.896, 6.022], [1.726, 8.403, 5.543], [6.76, 4.891, 10.808], [1.096, 9.805, 7.627], [4.09, 7.516, 8.706], [7.354, 10.024, 5.544], [4.588, 2.873, 13.804], [2.364, 2.512, 9.626], [0.73, 2.682, 9.774], [10.402, 6.494, 5.81], [4.096, 9.429, 23.29], [9.353, 9.424, 23.302], [5.243, 0.676, 23.724], [2.841, 7.08, 16.542], [4.536, 3.647, 16.652], [0.316, 2.424, 21.906], [1.378, 5.922, 17.97], [5.568, 5.928, 21.905], [5.239, 4.179, 23.72], [9.663, 5.588, 19.33], [4.092, 5.926, 23.29], [8.099, 2.424, 21.719], [7.975, 9.299, 19.388], [1.434, 0.676, 22.188], [4.786, 1.83, 19.206], [0.93, 5.195, 14.125], [0.975, 0.485, 16.56], [7.754, 6.03, 19.469], [0.319, 9.426, 21.907], [8.094, 5.928, 21.719], [7.325, 0.613, 20.098], [1.502, 4.156, 20.025], [4.841, 0.788, 16.426], [1.428, 7.675, 22.184], [6.917, 0.767, 16.384], [5.459, 3.705, 18.284], [8.512, 7.56, 18.273], [2.802, 0.681, 23.663], [2.76, 2.47, 19.498], [10.496, 7.67, 23.718], [2.744, 5.862, 19.553], [5.238, 7.676, 23.721], [2.292, 5.534, 15.474], [6.962, 4.115, 20.01], [8.057, 0.676, 23.681], [1.565, 10.154, 18.337], [4.093, 2.426, 23.292], [4.586, 7.492, 15.479], [2.842, 5.922, 21.701], [6.644, 9.502, 15.134], [1.43, 4.174, 22.185], [2.847, 9.437, 21.702], [3.895, 6.537, 18.113], [5.574, 9.429, 21.911], [8.004, 2.376, 19.596], [6.586, 9.976, 17.957], [2.799, 4.177, 23.658], [9.35, 2.422, 23.302], [0.314, 5.923, 21.902], [1.441, 7.498, 20.044], [8.053, 7.677, 23.676], [6.684, 4.177, 22.201], [10.496, 4.173, 23.72], [2.022, 3.203, 13.834], [2.846, 2.424, 21.702], [7.017, 2.348, 17.771], [2.8, 7.678, 23.653], [1.596, 0.839, 20.023], [0.054, 7.428, 18.582], [9.764, 2.577, 18.922], [9.348, 5.922, 23.301], [7.51, 6.71, 15.398], [8.052, 4.175, 23.675], [8.102, 9.434, 21.72], [0.228, 4.151, 18.19], [10.5, 0.673, 23.722], [6.867, 7.732, 20.114], [6.688, 0.677, 22.205], [2.913, 1.131, 17.893], [5.573, 2.426, 21.912], [6.683, 7.677, 22.202], [4.023, 4.238, 19.585], [9.997, 9.314, 15.0], [8.301, 2.337, 12.534], [10.29, 6.81, 14.369], [0.114, 1.186, 14.211], [1.869, 3.236, 17.644], [10.17, 2.478, 13.034], [6.636, 1.346, 14.327], [10.034, 9.453, 19.015], [6.77, 0.323, 11.766], [3.488, 9.348, 18.44], [3.072, 2.335, 15.988], [6.07, 10.278, 13.415], [6.914, 5.204, 17.712], [9.549, 4.711, 16.59], [4.621, 0.204, 18.167], [2.855, 8.865, 12.557], [6.452, 3.03, 13.497], [7.866, 5.091, 16.109], [3.524, 4.335, 11.875], [6.183, 7.775, 14.841], [1.308, 8.324, 17.255], [9.889, 3.943, 13.915], [4.36, 10.163, 13.335]]}, "structure_after_r2SCAN": {"cell_angstrom": [10.5, 10.5, 29.0], "elements": "O O O Si O Si O Si O O O Si Si O Si O Si O O Si O O O Si Si O O O Si Si O Si O Si O Si O Si O Si O O Si O Si O O O O Si O O O O O O O O O O Si O Si O Si O O O O O Si O Hf Hf O Hf O O O O O O Hf O Hf Hf O Hf O Hf O O O O O Hf Hf Hf O O Hf O Hf O O O O Hf Hf O O O Hf O O O Hf O O Hf O O O Hf O O O O O O Hf O Hf O O O Hf O O Hf O O Hf O O O O O O Ti O O O O Ho Ti O O Ti Ho Ti Ti O Ti O O O", "tags": "11101001101000111110100100000011100101010110010010110101001111001000111022211212212212111122111211121212112121212212112221222121211121221212122111111111111111111111111", "positions_angstrom": [[2.494, 5.758, 9.912], [3.182, 1.748, 11.912], [4.456, 0.616, 9.872], [3.048, 6.274, 8.508], [5.673, 5.548, 9.729], [3.704, 4.766, 6.042], [3.866, 1.414, 7.553], [3.067, 1.29, 10.382], [0.522, 8.776, 12.489], [5.513, 8.206, 5.428], [7.128, 4.052, 14.722], [8.765, 9.824, 6.36], [5.03, 0.634, 8.37], [2.208, 0.648, 5.604], [0.465, 8.368, 14.168], [6.348, 8.304, 12.867], [5.623, 7.048, 9.073], [8.615, 8.201, 11.511], [8.356, 1.621, 9.917], [8.962, 6.721, 6.552], [3.742, 7.136, 11.778], [8.94, 5.704, 7.831], [10.147, 10.12, 5.516], [2.86, 5.822, 11.487], [7.987, 1.631, 8.347], [7.657, 6.452, 5.581], [0.04, 3.918, 8.988], [5.44, 9.821, 7.478], [5.764, 9.775, 5.871], [8.961, 4.293, 8.628], [2.067, 8.444, 14.426], [7.097, 7.675, 11.561], [0.257, 1.29, 9.05], [3.611, 1.467, 5.952], [2.461, 5.691, 5.439], [3.312, 3.133, 12.795], [8.666, 0.412, 7.55], [8.149, 1.134, 11.423], [1.766, 6.825, 7.686], [0.838, 10.291, 9.145], [6.324, 6.992, 7.625], [8.071, 4.455, 9.951], [10.278, 0.46, 15.442], [6.371, 1.542, 8.42], [6.106, 6.777, 6.02], [9.428, 0.189, 11.783], [8.414, 3.063, 7.698], [5.112, 5.533, 5.616], [2.096, 10.433, 10.248], [1.471, 6.856, 6.077], [6.361, 8.03, 10.141], [10.426, 9.18, 9.891], [4.819, 0.511, 5.276], [8.886, 0.956, 16.042], [8.879, 8.308, 6.956], [6.213, 3.669, 11.672], [3.632, 4.993, 7.663], [3.628, 3.132, 5.63], [1.509, 5.908, 12.36], [0.451, 2.736, 11.313], [9.86, 9.184, 11.412], [7.153, 6.087, 11.793], [1.202, 9.896, 6.022], [1.726, 8.403, 5.543], [6.745, 4.882, 10.779], [1.096, 9.805, 7.627], [4.09, 7.516, 8.706], [7.354, 10.024, 5.544], [4.588, 2.93, 13.775], [2.388, 2.527, 9.575], [0.759, 2.69, 9.741], [10.402, 6.494, 5.81], [4.108, 9.552, 23.153], [9.365, 9.548, 23.166], [5.254, 0.8, 23.587], [2.888, 7.213, 16.465], [4.555, 3.744, 16.537], [0.328, 2.548, 21.769], [1.426, 6.039, 17.835], [5.58, 6.051, 21.768], [5.251, 4.302, 23.583], [9.693, 5.704, 19.185], [4.104, 6.049, 23.153], [8.11, 2.548, 21.582], [7.998, 9.412, 19.278], [1.446, 0.8, 22.051], [4.816, 1.948, 19.074], [0.962, 5.284, 14.129], [0.979, 0.606, 16.483], [7.787, 6.146, 19.347], [0.331, 9.549, 21.77], [8.106, 6.051, 21.582], [7.338, 0.73, 19.951], [1.518, 4.275, 19.884], [4.862, 0.889, 16.289], [1.44, 7.798, 22.047], [6.938, 0.875, 16.284], [5.492, 3.828, 18.153], [8.53, 7.676, 18.15], [2.814, 0.804, 23.526], [2.797, 2.585, 19.378], [10.508, 7.794, 23.581], [2.767, 5.984, 19.435], [5.25, 7.8, 23.584], [2.393, 5.665, 15.377], [6.973, 4.238, 19.871], [8.069, 0.8, 23.544], [1.586, 10.256, 18.24], [4.105, 2.549, 23.155], [4.652, 7.568, 15.387], [2.853, 6.046, 21.564], [6.694, 9.568, 15.044], [1.442, 4.298, 22.048], [2.859, 9.56, 21.566], [3.944, 6.696, 18.034], [5.586, 9.552, 21.774], [8.019, 2.494, 19.479], [6.622, 10.092, 17.818], [2.811, 4.301, 23.522], [9.362, 2.545, 23.165], [0.326, 6.046, 21.765], [1.453, 7.63, 19.899], [8.065, 7.8, 23.539], [6.696, 4.3, 22.064], [10.507, 4.296, 23.583], [2.04, 3.315, 13.791], [2.858, 2.547, 21.565], [7.042, 2.46, 17.637], [2.811, 7.802, 23.516], [1.604, 0.969, 19.888], [0.076, 7.541, 18.436], [9.764, 2.695, 18.778], [9.36, 6.046, 23.164], [7.611, 6.754, 15.256], [8.064, 4.299, 23.538], [8.114, 9.557, 21.583], [0.269, 4.253, 18.088], [10.512, 0.797, 23.586], [6.883, 7.848, 19.974], [6.7, 0.801, 22.068], [2.945, 1.233, 17.782], [5.585, 2.55, 21.775], [6.695, 7.801, 22.065], [4.033, 4.352, 19.43], [10.038, 9.438, 14.902], [8.327, 2.353, 12.49], [10.363, 6.919, 14.378], [0.206, 1.286, 14.108], [1.894, 3.337, 17.506], [10.177, 2.583, 12.977], [6.625, 1.385, 14.217], [10.054, 9.562, 18.889], [6.788, 0.332, 11.694], [3.514, 9.447, 18.272], [3.104, 2.422, 15.906], [6.076, 10.298, 13.337], [6.968, 5.306, 17.57], [9.641, 4.816, 16.439], [4.64, 0.317, 18.035], [2.881, 8.891, 12.483], [6.446, 3.062, 13.439], [7.933, 5.146, 15.998], [3.556, 4.399, 11.836], [6.259, 7.826, 14.788], [1.326, 8.446, 17.117], [9.893, 4.064, 13.812], [4.367, 10.192, 13.229]]}, "notes_on_the_results": {"known_limit": "Where our DFT code holds a lanthanide's 4f shell in the core, it uses pslibrary's PAW files with an added f projector. That projector was set by agreement with VASP, so a repeat in VASP isn't wholly independent. "}, "run_times": ["melt and quench of 2 cells with the learned potential PET-MAD, 64 runs (167 atoms): 1,998 to 6,622 s each on 4 vCPUs (AMD EPYC, Intel Xeon).", "r²SCAN relaxation in our DFT code, 128 runs (167 atoms): 124 to 1,223 s each on 16 vCPUs (AMD EPYC, Intel Xeon).", "HSE06 single point in our DFT code, 4 runs (167 atoms): 518 to 1,206 s each on 16 vCPUs (AMD EPYC, Intel Xeon)."]}